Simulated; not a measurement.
{"formula": "La3Ag3Al", "space_group": "C2/m", "property": "Bader charges", "method": {"name": "r²SCAN, with Bader's analysis of the density", "program": "our DFT code", "known_error": "In our tests on over 100 crystals, our DFT code's and VASP's mean charges of an element differed by 0.01 e in the median, and by about 0.3 e at most, in perchlorates, where our DFT code's match a calculation with all the electrons."}, "notes": ["Sites are numbered by element in the order of the structure's list, and are given only where an element's atoms differ by 0.05 e or more.", "A Bader charge is not an oxidation state: in a salt it's usually smaller, and in an alloy it also counts how the atoms share the space.", "Our own script averages the atoms' charges, and gives any maximum of the density on a bond between two like atoms of a non-metal or metalloid to those atoms.", "Electrons between the atoms, as in an electride, count as an atom's unless the density has a maximum there."], "caution": "The crystal's structure or ground state is in some doubt; see the notes after the results.", "values": {"mean_charges_e": {"La": 1.28, "Ag": -1.35, "Al": 0.23}, "charges_of_unlike_sites_e": {"La1": 1.33, "La2": 1.25, "La3": 1.25, "Ag1": -1.44, "Ag2": -1.24, "Ag3": -1.38}, "mean_basin_volumes_Å3": {"La": 26.8, "Ag": 30.1, "Al": 18.5}}, "structure": {"cell": {"a": 11.247, "b": 4.526, "c": 15.739, "beta": 109.05}, "sites": [["La", "4i", 0.0357, 0, 0.3888], ["La", "4i", 0.1009, 0, 0.9187], ["La", "4i", 0.2565, 0, 0.2363], ["Ag", "4i", 0.3623, 0, 0.4588], ["Ag", "4i", 0.3893, 0, 0.9222], ["Ag", "4i", 0.4511, 0, 0.7601], ["Al", "4i", 0.2521, 0, 0.5996]], "relaxed_in": "r²SCAN", "starting_structure": "a calculated one from the Alexandria database"}, "ground_state": {"method": "r²SCAN", "program": "our DFT code", "energy_above_hull_meV_per_atom": 49, "magnetic_order": "ferromagnetic", "kind_of_order_is_decided_in_this_method": false}, "notes_on_the_results": {"notes": ["The remaining notes are on the crystal's structure and ground state.", "The magnetic order is undecided, since a rougher run with opposed spins, which are slight within the atomic spheres, ended near or below parallel spins and wasn't followed up. DFT often gives a metal weak moments that the real one lacks, so this one's may not be real."]}, "run_times": {"this_property": ["Our DFT code, r²SCAN single point with Bader charges, 2 runs (14 atoms, 288 k-points, spin-polarised): 2.5 to 9.2 min each on 16 vCPUs (Intel Xeon)."]}}